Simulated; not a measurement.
{"formula": "Mg2Pt8Sb", "space_group": "P4/mmm", "property": "optical response and colour of a metal", "method": {"name": "r²SCAN", "program": "dft", "known_error": "In our tests on 21 metals, its reflectance near 633 nm missed the measured one by 4 percentage points in the median, but by 19 to 28 in copper, TiN and AuAl₂, and in an earlier test by 38 in VN."}, "notes": ["The spectrum is that of independent particles, without local fields or spin–orbit coupling. The free electrons' damping isn't calculated, but taken as 0.1 eV. The transitions between bands are smeared by 0.1 eV, and their lifetimes, which would smooth peaks and dips, are left out.", "A reflectance is a flat surface's at normal incidence, and the colour is that of its mirror reflection in daylight. They and ε are means over polarisations. The film is free-standing and has that mean ε, and the sunlight is AM1.5G. The sphere is far smaller than the wavelength, and a value for a range is a mean over photon energy.", "The lowest plasmon is taken as the first energy at which ε₁ rises through zero with an ε₂ under 2, or under 5 if that zero is sharp. The strongest peak of energy loss can lie far higher. Over 8 eV ε₁ often grazes zero, so the plasmon can be many eV wide, and another zero could have counted. Its energy hasn't been tested against measurement."], "values": {"unscreened_plasma_energy_of_free_electrons_eV": 4.59, "least_unscreened_plasma_energy_over_polarisations_eV": 4.03, "polarisation_of_plasmon_and_onset": "across c", "lowest_plasmon_eV": 20.52, "interband_onset_eV": null, "reflectance_percent": {"450 nm": 66, "550 nm": 68, "633 nm": 70, "650 nm": 70}, "permittivity_at_633_nm": {"ε1": -14, "ε2": 31}, "interband_ε2": {"0.5 eV": 66, "0.75 eV": 32, "1 eV": 33, "1.25 eV": 53, "1.5 eV": 55, "2 eV": 29, "3 eV": 13, "5 eV": 5.3}, "plasmonic_quality_−ε1/ε2_at_633_nm": 0.47, "colour_CIELAB": {"L*": 86, "a*": 1, "b*": 2, "C*": 2}, "sunlight_absorbed_by_an_opaque_piece_percent": 32, "daylight_through_a_10_nm_film_percent": 16, "width_of_hyperbolic_range_eV": 0.0, "absorption_of_a_small_sphere_in_water_um2_per_um3": {"400 to 700 nm": 12, "700 to 1350 nm": 2.9}, "mean_interband_ε2_from_800_to_2500_nm": 44}, "structure": {"cell": {"a": 3.938, "c": 11.566}, "sites": [["Mg", "2g", 0, 0, 0.3291], ["Pt", "2e", 0, 0.5, 0.5], ["Pt", "2h", 0.5, 0.5, 0.3314], ["Pt", "4i", 0, 0.5, 0.1602], ["Sb", "1c", 0.5, 0.5, 0]], "relaxed_in": "r²SCAN", "starting_structure": "a guess, made by putting other elements into another crystal's structure, and relaxing or resizing it with learned potentials"}, "ground_state": {"method": "r²SCAN", "program": "dft", "energy_above_hull_meV_per_atom": 4, "magnetic_order": "none"}, "notes_on_the_results": {"notes": ["The free electrons' plasma energy is 4.59 eV (4.8 across c and 4.0 along c). The plasmon is given for light polarised across c, where the crystal conducts best. That polarisation's ε₁ first rises through zero at 0.92 eV, but with an ε₂ of 27 that is too damped to count as a plasmon. The lowest zero that is sharp, or has little loss, is the plasmon at 20.52 eV.", "Up to 8 eV, the mean ε₂ of the transitions between bands has a local peak of 54 at 1.4 eV. For light polarised across c, the ε₂ of the transitions between bands is already over 1 at 0.3 eV, the lowest energy that is looked at, so no onset is given. A clear window, in which it stays under 1 just above the plasmon, is looked for only where the plasmon lies under 5 eV.", "At 633 nm, depending on the polarisation, it reflects 68% across c and 73% along c, a contrast of 5 points.", "The absorption of a small sphere of it in water has no strong, clear peak between 0.5 and 5 eV, but rises to 89 μm² per μm³ by 5 eV. The sphere's plasmon needs ε₁ near −3.5 and a small ε₂.", "From 6.52 eV to 6.74 eV, ε₁ is negative for one polarisation and positive for another, and that is the widest of several such stretches. But to count as hyperbolic it has to be larger in size than ε₂ in both, and no such range is 0.05 eV wide. Within that stretch it comes nearest at 6.64 eV, where ε is −0.35 + 4.7i across c and 0.17 + 4.9i along c."]}, "run_times": {"this_property": ["r²SCAN single point with independent-particle optics (11 atoms, 324 k-points, 162-point k-mesh for the optics, 185 bands, k·p interpolation between the k-points): 2.6 min on 4 vCPUs (AMD EPYC)."]}}